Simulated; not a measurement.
{"formula": "Ti4O3N", "space_group": "Pm-3m", "property": "phonon-limited electrical resistivity", "method": {"name": "An attempt at harmonic phonons and their coupling to each spin's electrons by linear response in PBEsol, without spin–orbit coupling", "program": "dft", "known_error": "It leaves out magnons and disorder of the spins, and in our tests it gave 0.24 to 0.79 times the measured resistivities of seven magnets that are ordered at 300 K, and Fe's current a polarisation of 21%, against 77% measured in a film (arXiv:2412.20531)."}, "notes": ["It's in PBEsol since the DFT code's linear response in r²SCAN doesn't take magnets.", "The remaining notes are on the crystal's structure and ground state.", "Without a U, r²SCAN can turn an insulating oxide or halide with moments into a metal.", "r²SCAN can give a metal moments that are too large, or that the real one lacks, and can choose the wrong order."], "structure": {"cell": {"a": 4.262}, "sites": [["Ti", "1a", 0, 0, 0], ["Ti", "3c", 0, 0.5, 0.5], ["O", "3d", 0.5, 0, 0], ["N", "1b", 0.5, 0.5, 0.5]], "relaxed_in": "r²SCAN", "starting_structure": "an ordered model of a disordered alloy, made by putting other elements into a structure from the Materials Project or the Crystallography Open Database and relaxing it with the learned potential PET-OMat"}, "values": {"resistivity_300K_microohm_cm": null}, "ground_state": {"method": "r²SCAN", "program": "dft", "energy_above_hull_meV_per_atom": 207, "magnetic_order": "ferrimagnetic"}, "notes_on_the_results": {"notes": ["No value is given. PBEsol loses its moments, so the response would be of another state than the ground state's. Either state may be the real one."]}, "run_times": {"this_property": ["PBEsol single point, 3 runs (8 atoms): from 4 s (108 k-points, spin-polarised) to 7 s (1,372 k-points, spin-polarised) on 4 vCPUs (AMD EPYC), summing to 17 s.", "PBEsol relaxation (8 atoms, 500 k-points, 5 steps): 8 s on 4 vCPUs (AMD EPYC).", "Together these used 1.7 vCPU-minutes."]}}